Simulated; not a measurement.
{"reaction": "[Ga(C₅H₇O₂)(H₂O)₄]²⁺ + C₅H₇O₂⁻ ⇌ [Ga(C₅H₇O₂)₂(H₂O)₂]⁺ + 2 H₂O", "what": "Binding of C₅H₇O₂⁻, to give Ga(III) with 2 × acetylacetonate, at a net charge of +1", "ligand": {"name": "acetylacetonate", "as_a_neutral_molecule": "C₅H₈O₂", "SMILES_without_its_movable_protons,_and_with_its_donors_numbered": "CC(=[O:1])[CH-:3]C(C)=[O:2]"}, "about": "An equilibrium in water at 25 °C and infinite dilution, of the sort that decides what wet etches, cleans and polishes dissolve and keep in solution. A complex here has one central atom, and is given in its lowest form found, with whatever number of bound waters that has. Ions and ligands are crossed to fill series, so many of these species would really precipitate, polymerise or react further, or form too slowly to be seen, and none of that is considered.", "series": ["Binding of C₅H₇O₂⁻, to give M(III) with 2 × acetylacetonate, at a net charge of +1", "Binding of L, with a charge of −1, to give Ga(III) with 2 × L, at a net charge of +1", "Binding of C₅H₇O₂⁻, to give Ga(III) with n × acetylacetonate, at a net charge of +3 − n"], "method": {"solvent": "There are two models of the water, both inside a continuum. The fuller one gives each solute 12 explicit outer waters, beyond any that are bound to its centre. The other has no outer waters. The continuum has no hydrogen bonds, and hydrates small or highly charged ions too weakly, so without outer waters a reaction that neutralises charge is often too favourable by many powers of ten.", "structures": "The learned potential OrbMol-v2, with a cheap continuum and corrections from DFT, searched the number of bound waters, the donors, the protons' places, the shape and the conformation. The lowest forms were then relaxed in B3LYP-D4 by PySCF, in C-PCM water with SMD's radii, with def2-SVP on H to F, def2-TZVP on heavier atoms (less the main groups' f functions), and diffuse functions on N, chalcogens and halogens. They were ranked by their free energy in ωB97M-V, the main method, less 8 kJ/mol for each bound water, which is our estimate of its gain from outer waters. The lowest was given outer waters, as were any close second and any likely form with one or two more bound waters, which may last only among outer ones. The lowest of those was then taken, by that method and the potential's vibrations, or by DFT's own where those were in doubt. It's used in every method. The model with no outer waters uses the form from which that cluster was begun, which needn't be its own lowest. Except under its clusters, a species is described below as it is with no outer waters.", "outer_waters": "The learned potential searched about 250 arrangements of the outer waters on that form, and B3LYP-D4 relaxed the whole of the likeliest cluster in which the solute keeps its protons and ligands. Its vibrations are from one-sided differences of DFT's forces, less the potential's estimate of their anharmonic error. A solute X has the chemical potential of X(H₂O)₁₂, less that of (H₂O)₁₂ at a twelfth of the liquid's concentration. One minimum so stands for the liquid's many arrangements. Bound waters may come off as it relaxes, which leaves more than 12 outer ones, and those further ones are subtracted at water's own chemical potential. The solute's conformation isn't searched again among the waters, so it may keep an inner hydrogen bond that they would really open. A free ligand, or an ion with only water's ligands, usually has the mean of two or three independent searches. Any CCSD(T) value with outer waters is ωB97M-V's, plus what CCSD(T) changes in the reaction without them, in which each proton is for this counted as H₃O⁺ less H₂O. There is none if a species has another form among the waters.", "free_energies": "All methods share the terms for nuclear motion: a rigid rotor with B3LYP-D4's unscaled harmonic vibrations, from differences of its forces, with Grimme's free-rotor entropy for modes under about 100 cm⁻¹. Small imaginary wavenumbers, which waters' nearly free turns often give, count as real. The terms include the spin's multiplicity and the symmetry number, which for a complex and its clusters is that of its donors on the nearest ideal polyhedron, halved if it's chiral and its ligand isn't. A linear complex has the whole molecule's, if that is larger. Other forms, conformers and orbital degeneracy aren't counted. Solutes are at 1 mol/L, and water is the pure liquid.", "energies": "Final energies are single points by PySCF, in the def2-TZVPD basis with density fitting, in SMD's continuum of water at 25 °C, with SMD18's radii for Br and I and at least 2 Å for each metal. Elements past Kr have def2's scalar-relativistic core potentials, and there is no other relativity, no spin–orbit coupling and no counterpoise correction. The second continuum is C-PCM, with 1.2 times the van der Waals radii (1.32 Å for H, and at least 2.4 Å for metals) and no surface tensions. The values in a vacuum are on the same structures. There most ions with two or more negative charges don't bind their last electrons, which only the basis holds in.", "water": "With outer waters, a water molecule's chemical potential is the step from (H₂O)₁₂ to (H₂O)₁₃, by the means of about 16 searches of each. Without them, it's that of one molecule in the continuum, at 55.34 mol/L.", "properties": "Charges, spins and Wiberg's bond orders are of ωB97M-V's orbitals in SMD, in intrinsic atomic orbitals that are built on the free atoms' Hartree–Fock orbitals. The frontier levels are that calculation's too, where the lowest empty one is often a diffuse state, and the dipole is about the centre of mass.", "tests": "Of 464 species that were searched again with twice the starts, 13 came out over 14 kJ/mol lower with outer waters, which is 2.5 powers of ten in a constant, and 13 as much higher. The largest fall was 25 kJ/mol. Of 925 searches of outer waters on ions that had several, 1 ended over 25 kJ/mol above their middle one, or the lower of two. Such a stray is left out, but wouldn't be noticed in a complex with a ligand, which nearly always has only one. In 189 reactions with no outer waters, ωB97M-V/def2-QZVPPD was 2.9 kJ/mol from the main method on average (4.2% of their free energies' mean size). In 189 reactions with no outer waters, ωB97M-V by Psi4 was 0.9 kJ/mol from the main method on average (1.3% of their free energies' mean size).", "runs": "The runs below include those on rival forms, whose warnings needn't apply to the forms that are used."}, "results": [{"model": "with 12 outer waters", "equation": "[Ga(C₅H₇O₂)(H₂O)₄]²⁺ + C₅H₇O₂⁻ ⇌ [Ga(C₅H₇O₂)₂(H₂O)₂]⁺ + 2 H₂O", "known_error": "Against 553 binding constants that were measured, or follow from measured constants, ωB97M-V's values with 12 outer waters were 2.5 powers of ten off on average (50% of their mean size), with a mean error of +1.8. The other methods' average misses were: PBE0-D3(BJ) 3.3, r²SCAN-D4 2.9, CCSD(T) 2.5 (on 131). Between like-charged cases that differ only in the ion or the ligand, the 2741 changes were off by 67% of their measured mean size, and 92% of the 1754 of a power of ten or more had the right sign. Within one oxidation state, the 2708 changes were off by 67% of their measured mean size, and 92% of the 1736 of a power of ten or more had the right sign. The check of ωB97M-V, whose marks were 2 powers of ten, 50% and 85%, was missed. For the 172 with a ligand that we class, like this one, as binding by two donors, the mean error was +2.3, with a standard deviation of 1.8. For the 137 with this case's charges, the mean error was +1.3, with a standard deviation of 2.0. For the 7 with this ion, the mean error was +3.3, with a standard deviation of 3.2. For the 27 with this ligand, the mean error was +2.8, with a standard deviation of 1.5.", "scatter": "Independent searches of one solute's outer waters scatter by about 6 kJ/mol, which here is a standard deviation of about 1.5 in the value.", "log₁₀ K of binding": {"ωB97M-V": 11.0, "PBE0-D3(BJ)": 11.4, "r²SCAN-D4": 10.4}, "agreement": "The 3 methods agree in sign, and span 1.0, or 9% of ωB97M-V's value. They share the structures and the model of the water, whose errors aren't in that spread."}, {"model": "with no outer waters", "equation": "[Ga(C₅H₇O₂)(H₂O)₄]²⁺ + C₅H₇O₂⁻ ⇌ [Ga(C₅H₇O₂)₂(H₂O)₂]⁺ + 2 H₂O", "known_error": "Against 553 binding constants that were measured, or follow from measured constants, ωB97M-V's values with no outer waters were 9.3 powers of ten off on average (185% of their mean size), with a mean error of +9.3. The other methods' average misses were: PBE0-D3(BJ) 10.0, r²SCAN-D4 10.1, LC-ωPBE-D3(BJ) 10.4, CCSD(T) 9.1 (on 188). Between like-charged cases that differ only in the ion or the ligand, the 2741 changes were off by 121% of their measured mean size, and 93% of the 1754 of a power of ten or more had the right sign. Within one oxidation state, the 2708 changes were off by 120% of their measured mean size, and 93% of the 1736 of a power of ten or more had the right sign. The check of ωB97M-V, whose marks were 2 powers of ten, 50% and 85%, was missed. For the 172 with a ligand that we class, like this one, as binding by two donors, the mean error was +9.8, with a standard deviation of 4.6. For the 137 with this case's charges, the mean error was +7.7, with a standard deviation of 4.2. For the 7 with this ion, the mean error was +16.2, with a standard deviation of 8.6. For the 27 with this ligand, the mean error was +10.1, with a standard deviation of 3.0.", "log₁₀ K of binding": {"ωB97M-V": 20.6, "PBE0-D3(BJ)": 20.3, "r²SCAN-D4": 20.2, "LC-ωPBE-D3(BJ)": 21.1}, "agreement": "The 4 methods agree in sign, and span 0.9, or 4% of ωB97M-V's value. They share the structures and the model of the water, whose errors aren't in that spread.", "in_another_continuum": {"ωB97M-V in C-PCM": 27.8}}], "free_energy's_parts_kJ_per_mol": {"ωB97M-V energy in a vacuum": -910.1, "ωB97M-V SMD solvation": 801.4, "B3LYP-D4 nuclear motion, with spin and symmetry": -8.9, "total with no outer waters": -117.6, "ωB97M-V change to the model with outer waters": 55.1, "total with 12 outer waters": -62.5}, "species": [{"species": "[Ga(C₅H₇O₂)(H₂O)₄]²⁺", "spin": "singlet", "coordination_number": 6, "shape": "octahedral", "opposite_each_other": ["H₂O and H₂O", "H₂O and carbonyl O of C₅H₇O₂", "H₂O and carbonyl O of C₅H₇O₂"], "bonds_to_the_centre": [{"donor": "carbonyl O of C₅H₇O₂", "B3LYP-D4_lengths_Å": [1.92, 1.924], "ωB97M-V_bond_orders": [0.49, 0.48]}, {"donor": "H₂O", "B3LYP-D4_lengths_Å": [2.014, 2.025, 2.035, 2.042], "ωB97M-V_bond_orders": [0.38, 0.38, 0.37, 0.37]}], "ωB97M-V_charges_e": {"Ga": 1.37, "C₅H₇O₂": -0.33, "H₂O, on average": 0.24}, "most_positive_proton": {"on": "O", "ωB97M-V_charge_e": 0.454, "B3LYP-D4_bond_length_Å": 0.973}, "ωB97M-V_levels_eV": {"highest filled": -9.425, "lowest empty": 0.196}, "ωB97M-V_dipole_D": 9.59, "ωB97M-V_SMD_solvation_energy_kJ_per_mol": -865.9, "B3LYP-D4_zero_point_energy_kJ_per_mol": 559.8, "symmetry_number": 2, "searched": {"relaxations by the learned potential": 660, "constitutions ranked by DFT": 44, "forms that DFT began to relax": 6}, "its_clusters_with_outer_waters": [{"hydrogen_bonds_given_to_the_outer_waters": 8, "hydrogen_bonds_taken_from_them": 3, "ωB97M-V_charge_on_them_e": 0.62, "B3LYP-D4_bonds_to_the_centre_Å": {"carbonyl O of C₅H₇O₂": [1.948, 1.973], "H₂O": [1.991, 2.004, 2.026, 2.029]}, "ωB97M-V_chemical_potential_less_that_with_no_outer_waters_kJ_per_mol": -52.5}]}, {"species": "C₅H₇O₂⁻", "spin": "singlet", "ωB97M-V_most_negative_donor's_charge_e": -0.73, "ωB97M-V_levels_eV": {"highest filled": -7.917, "lowest empty": 1.159}, "ωB97M-V_dipole_D": 3.38, "ωB97M-V_SMD_solvation_energy_kJ_per_mol": -252.1, "B3LYP-D4_zero_point_energy_kJ_per_mol": 285.4, "symmetry_number": 1, "searched": {"relaxations by the learned potential": 176, "constitutions ranked by DFT": 1, "forms that DFT began to relax": 3}, "its_clusters_with_outer_waters": [{"hydrogen_bonds_given_to_the_outer_waters": 0, "hydrogen_bonds_taken_from_them": 6, "ωB97M-V_charge_on_them_e": -0.41, "ωB97M-V_chemical_potential_less_that_with_no_outer_waters_kJ_per_mol": -14.3}, {"hydrogen_bonds_given_to_the_outer_waters": 0, "hydrogen_bonds_taken_from_them": 5, "ωB97M-V_charge_on_them_e": -0.37, "ωB97M-V_chemical_potential_less_that_with_no_outer_waters_kJ_per_mol": -11.1}, {"hydrogen_bonds_given_to_the_outer_waters": 0, "hydrogen_bonds_taken_from_them": 5, "ωB97M-V_charge_on_them_e": -0.37, "ωB97M-V_chemical_potential_less_that_with_no_outer_waters_kJ_per_mol": -7.1}]}, {"species": "[Ga(C₅H₇O₂)₂(H₂O)₂]⁺", "spin": "singlet", "coordination_number": 6, "shape": "octahedral", "opposite_each_other": ["H₂O and carbonyl O of C₅H₇O₂", "H₂O and carbonyl O of C₅H₇O₂", "carbonyl O of C₅H₇O₂ and carbonyl O of C₅H₇O₂"], "bonds_to_the_centre": [{"donor": "carbonyl O of C₅H₇O₂", "B3LYP-D4_lengths_Å": [1.936, 1.936, 1.952, 1.952], "ωB97M-V_bond_orders": [0.47, 0.47, 0.45, 0.45]}, {"donor": "H₂O", "B3LYP-D4_lengths_Å": [2.08, 2.08], "ωB97M-V_bond_orders": [0.34, 0.34]}], "ωB97M-V_charges_e": {"Ga": 1.3, "C₅H₇O₂, on average": -0.36, "H₂O, on average": 0.21}, "most_positive_proton": {"on": "O", "ωB97M-V_charge_e": 0.444, "B3LYP-D4_bond_length_Å": 0.973}, "ωB97M-V_levels_eV": {"highest filled": -9.239, "lowest empty": 0.296}, "ωB97M-V_dipole_D": 7.9, "ωB97M-V_SMD_solvation_energy_kJ_per_mol": -254.9, "B3LYP-D4_zero_point_energy_kJ_per_mol": 720.7, "symmetry_number": 1.0, "searched": {"relaxations by the learned potential": 308, "constitutions ranked by DFT": 26, "forms that DFT began to relax": 9}, "B3LYP-D4_harmonic_wavenumbers_cm⁻¹": "26 32 48 65 83 84 101 105 107 124 140 148 162 165 168 183 204 208 211 228 251 258 268 270 299 322 355 427 432 465 466 474 502 573 574 595 602 669 674 676 691 694 696 816 820 959 960 967 972 1026 1026 1031 1032 1037 1037 1042 1047 1216 1218 1304 1306 1351 1352 1358 1358 1375 1382 1419 1420 1420 1420 1435 1435 1440 1444 1562 1562 1582 1583 1585 1600 3036 3036 3036 3036 3111 3111 3111 3111 3163 3163 3164 3164 3229 3229 3730 3734 3804 3805", "B3LYP-D4_atoms_Å": "Ga 0.000 0.000 0.000; C -0.820 3.780 1.768; C -0.881 2.299 1.542; O -0.131 1.854 0.598; C -1.717 1.496 2.337; C -1.855 0.106 2.220; C -2.770 -0.645 3.140; O -1.237 -0.623 1.353; H 0.220 4.066 1.997; H -1.478 4.105 2.583; H -1.100 4.298 0.836; H -2.302 1.993 3.109; H -3.277 0.016 3.853; H -2.186 -1.402 3.689; H -3.519 -1.188 2.541; C 2.501 1.062 -3.250; C 1.237 0.753 -2.507; O 1.399 0.415 -1.272; C -0.005 0.838 -3.153; C -1.249 0.555 -2.563; C -2.509 0.672 -3.367; O -1.406 0.186 -1.341; H 3.032 1.879 -2.733; H 3.161 0.179 -3.220; H 2.313 1.345 -4.292; H -0.003 1.139 -4.199; H -3.033 -0.298 -3.360; H -2.316 0.980 -4.402; H -3.177 1.403 -2.882; O 1.565 -0.283 1.341; O 0.165 -2.011 -0.507; H 1.312 -0.756 2.152; H 2.338 -0.754 0.986; H 0.257 -2.623 0.244; H 0.909 -2.205 -1.103", "its_clusters_with_outer_waters": [{"hydrogen_bonds_given_to_the_outer_waters": 4, "hydrogen_bonds_taken_from_them": 5, "ωB97M-V_charge_on_them_e": 0.14, "B3LYP-D4_bonds_to_the_centre_Å": {"carbonyl O of C₅H₇O₂": [1.966, 1.97, 1.984, 1.989], "H₂O": [1.994, 1.994]}, "ωB97M-V_chemical_potential_less_that_with_no_outer_waters_kJ_per_mol": -26.3}], "the_first_cluster's_B3LYP-D4_atoms_Å": "Ga 0.000 0.000 0.000; C -0.842 3.768 1.855; C -0.942 2.301 1.563; O -0.013 1.812 0.821; C -1.992 1.546 2.110; C -2.147 0.158 1.984; C -3.226 -0.542 2.753; O -1.388 -0.598 1.264; H 0.096 3.963 2.400; H -1.690 4.130 2.449; H -0.786 4.324 0.906; H -2.716 2.073 2.728; H -3.961 0.163 3.160; H -2.761 -1.090 3.590; H -3.724 -1.287 2.115; C 2.561 1.794 -2.903; C 1.284 1.396 -2.231; O 1.412 0.583 -1.238; C 0.053 1.875 -2.702; C -1.207 1.459 -2.242; C -2.455 1.963 -2.903; O -1.384 0.629 -1.275; H 3.272 2.163 -2.148; H 3.013 0.900 -3.364; H 2.404 2.556 -3.676; H 0.076 2.576 -3.534; H -3.005 1.110 -3.332; H -2.241 2.692 -3.693; H -3.108 2.418 -2.141; O 1.455 -0.507 1.266; O -0.082 -1.788 -0.878; H 1.220 -0.349 2.229; H 1.911 -1.394 1.177; H 0.090 -2.625 -0.366; H 0.448 -1.875 -1.724; O -3.889 -0.552 -0.941; H -3.799 -1.150 -0.184; H -3.004 -0.135 -1.027; O 0.934 0.095 3.771; H 1.746 0.630 3.985; H 0.181 0.704 3.826; O 5.608 0.184 -0.329; H 4.934 -0.396 -0.762; H 6.259 -0.424 0.051; O 3.228 1.483 4.073; H 3.562 1.389 3.147; H 3.888 1.045 4.631; O -1.097 -3.179 2.405; H -1.247 -2.310 1.975; H -0.546 -2.968 3.198; O 3.487 -1.245 -1.354; H 2.831 -0.522 -1.232; H 3.307 -1.856 -0.606; O 0.431 -2.486 4.592; H 1.276 -2.958 4.633; H 0.669 -1.555 4.372; O 3.722 1.215 1.399; H 4.470 0.864 0.858; H 2.975 0.604 1.232; O 1.429 -2.072 -3.051; H 2.291 -1.909 -2.603; H 1.463 -2.994 -3.348; O 0.433 -4.056 0.459; H 0.158 -4.901 0.072; H -0.160 -3.875 1.246; O 2.301 3.406 0.404; H 1.445 2.935 0.462; H 2.933 2.722 0.715; O 2.747 -2.779 0.854; H 3.318 -3.131 1.553; H 2.010 -3.428 0.730"}], "run_times": ["a search by a learned potential (OrbMol-v2, with a cheap continuum), with single points by B3LYP-D4 in C-PCM water in PySCF (30 atoms): 503 s on 16 vCPUs (AMD EPYC).", "relaxation of the likeliest forms by B3LYP-D4 in C-PCM water, in PySCF (27 atoms): 1,039 s on 8 vCPUs (AMD EPYC).", "a search by a learned potential (OrbMol-v2, with a cheap continuum), with single points and forces by B3LYP-D4 in C-PCM water in PySCF, 3 runs (30 to 41 atoms): 490 to 1,897 s each on 16 vCPUs (AMD EPYC).", "a search by a learned potential (OrbMol-v2, with a cheap continuum), with single points by B3LYP-D4 in C-PCM water in PySCF, 2 runs (3 to 14 atoms): 18 to 142 s each on 8 vCPUs (AMD EPYC).", "relaxation of the likeliest forms by B3LYP-D4 in C-PCM water, in PySCF, 2 runs (3 to 14 atoms): 17 to 129 s each on 4 vCPUs (AMD EPYC).", "vibrations by B3LYP-D4 in C-PCM water, in PySCF, 2 runs (3 to 14 atoms): 5 to 218 s each on 4 vCPUs (AMD EPYC).", "def2-TZVPD single points in PySCF, in four functionals in SMD water, and in ωB97M-V also in C-PCM and a vacuum, 6 runs (3 to 27 atoms): 11 to 1,204 s each on 4 vCPUs (AMD EPYC).", "vibrations by B3LYP-D4 in C-PCM water, in PySCF (27 atoms): 1,073 s on 16 vCPUs (AMD EPYC).", "a search of outer waters by a learned potential (OrbMol-v2, with a cheap continuum), 5 runs (50 to 71 atoms): 949 to 1,559 s each on 32 vCPUs (AMD EPYC).", "relaxation with outer waters by B3LYP-D4 in C-PCM water, in PySCF, 4 runs (50 to 63 atoms): 524 to 1,134 s each on 16 vCPUs (AMD EPYC).", "vibrations with outer waters by B3LYP-D4 in C-PCM water, in PySCF, 14 runs (50 to 71 atoms): 952 to 5,709 s each on 32 vCPUs (AMD EPYC, Intel Xeon).", "def2-TZVPD single points in PySCF, in three functionals in SMD water (63 atoms): 1,227 s on 32 vCPUs (AMD EPYC).", "def2-TZVPD single points in PySCF, in three functionals in SMD water, 3 runs (50 atoms): 1,127 to 1,220 s each on 16 vCPUs (AMD EPYC).", "relaxation of the likeliest forms by B3LYP-D4 in C-PCM water, in PySCF (38 atoms): 1,518 s on 16 vCPUs (AMD EPYC).", "def2-TZVPD single points in PySCF, in four functionals in SMD water, and in ωB97M-V also in C-PCM and a vacuum, 3 runs (35 atoms): 1,330 to 1,673 s each on 8 vCPUs (AMD EPYC).", "vibrations by B3LYP-D4 in C-PCM water, in PySCF (35 atoms): 1,565 s on 32 vCPUs (Intel Xeon).", "relaxation with outer waters by B3LYP-D4 in C-PCM water, in PySCF (71 atoms): 1,131 s on 32 vCPUs (Intel Xeon).", "def2-TZVPD single points in PySCF, in three functionals in SMD water (71 atoms): 1,659 s on 60 vCPUs (Intel Xeon)."]}